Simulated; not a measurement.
{"material": "amorphous In₆₃Ga₂₇Zn₁₀ oxide", "nominal_atomic_percent": {"Ga": 11.02, "In": 25.71, "O": 59.18, "Zn": 4.08}, "how_its_cells_were_made": "The learned potential PET-MAD-S 1.6 cooled 6 melts of about 100 atoms (starting temperature 3100 to 3700 K) at 68 to 81 K/ps, with its pressure corrected to DFT's, to 45% of their starting temperature, and then to 300 K in a few ps. VASP, in r²SCAN+rVV10 without spin, then relaxed each glass's atoms and volume at 0 K. Springs kept the hot anions from pairing. So fast a quench leaves more disorder than a real glass has, and the composition may really crystallise or unmix.", "cell": "Number 3 of 6. One cell's values scatter about the glass's.", "atoms_in_the_cell": {"Ga": 11, "In": 27, "O": 61, "Zn": 4}, "structure": {"method": "A learned potential's quench, last relaxed in r²SCAN+rVV10 by our DFT code.", "cubic_cell_side_angstrom": 10.994, "positions_angstrom": {"Ga": [[4.82, 2.04, 9.04], [0.51, 9.91, 2.45], [6.31, 4.9, 10.15], [10.16, 3.68, 4.42], [2.98, 0.63, 1.06], [8.35, 3.12, 6.75], [9.21, 4.59, 9.52], [2.77, 5.92, 5.2], [2.41, 0.22, 8.29], [10.85, 5.66, 6.77], [0.14, 6.99, 3.92]], "In": [[0.4, 10.03, 10.34], [6.14, 5.82, 2.21], [6.17, 10.28, 10.8], [4.02, 2.94, 3.72], [10.66, 0.32, 7.42], [4.02, 7.62, 10.74], [9.26, 1.04, 1.63], [2.91, 5.19, 1.68], [6.15, 10.81, 3.41], [8.73, 7.38, 10.88], [5.73, 10.76, 7.08], [5.51, 7.89, 5.17], [5.44, 4.54, 6.69], [8.38, 1.61, 9.39], [2.84, 0.01, 4.95], [6.76, 7.23, 8.18], [5.93, 2.51, 1.09], [3.21, 8.29, 3.07], [0.77, 6.39, 10.05], [1.09, 2.26, 2.81], [3.41, 8.46, 7.81], [9.05, 4.79, 1.81], [3.31, 4.71, 9.08], [8.38, 6.22, 5.05], [2.12, 2.95, 6.44], [0.93, 2.72, 10.09], [8.41, 8.88, 2.54]], "O": [[6.65, 3.05, 6.08], [9.41, 4.58, 6.1], [4.74, 4.13, 2.1], [8.46, 7.97, 7.24], [8.85, 2.42, 4.82], [5.33, 6.14, 0.28], [10.39, 7.04, 5.61], [9.3, 1.82, 7.51], [1.64, 3.59, 8.39], [10.18, 5.37, 3.54], [0.78, 0.81, 9.25], [7.8, 5.97, 9.6], [4.04, 4.61, 5.16], [4.53, 9.68, 4.18], [10.52, 5.55, 8.54], [3.65, 1.87, 5.43], [2.2, 3.98, 3.11], [10.49, 8.32, 2.83], [8.06, 6.89, 1.77], [7.56, 1.15, 0.32], [4.84, 6.97, 3.37], [5.58, 8.64, 7.21], [9.95, 2.95, 2.35], [4.82, 0.67, 0.82], [1.99, 4.77, 10.81], [7.5, 4.86, 3.56], [1.76, 9.55, 3.85], [5.28, 5.63, 8.6], [9.48, 10.71, 9.16], [2.73, 6.81, 9.16], [10.91, 0.56, 3.09], [7.79, 3.63, 8.63], [10.04, 10.16, 1.02], [4.18, 3.24, 7.76], [4.58, 9.24, 9.74], [7.62, 8.1, 4.39], [6.25, 0.82, 8.82], [9.85, 2.96, 10.28], [6.58, 6.22, 6.17], [10.54, 8.1, 10.03], [6.49, 9.47, 1.74], [1.52, 5.12, 6.28], [5.95, 1.92, 3.16], [1.7, 1.96, 0.81], [2.98, 1.1, 2.94], [1.54, 0.83, 6.68], [8.28, 10.93, 3.16], [1.85, 10.08, 1.01], [1.93, 6.66, 3.74], [5.14, 3.39, 10.28], [3.38, 1.11, 9.54], [7.41, 8.71, 9.88], [7.26, 4.21, 0.75], [2.73, 7.25, 1.27], [10.0, 5.59, 0.11], [6.91, 10.68, 5.47], [1.74, 9.48, 8.62], [3.53, 7.4, 6.0], [0.63, 2.73, 4.89], [3.69, 10.48, 6.98], [9.97, 10.27, 5.81]], "Zn": [[9.02, 9.03, 8.63], [8.35, 9.3, 5.82], [9.53, 0.63, 4.58], [7.12, 3.02, 4.18]]}}, "density": {"method": "The volume that VASP's r²SCAN+rVV10 gave after the learned potential's quench.", "known_error": "It was 4% from the measured density (root mean square) in 45 oxide glasses and dense films.", "g_per_cm3": 6.38}, "thermal_conductivity": {"method": "Calculated by the harmonic theory of Allen and Feldman, in r²SCAN+rVV10 without spin, by our plane-wave PAW DFT code. That relaxed the cell's atoms again at its volume, to 0.003 eV/Å, and found its force constants by perturbation theory, at 500 eV and Γ. They were interpolated to 4×4×4 wavevectors, with the long-ranged forces of the Born charges. A mode's diffusivity sums its couplings to the others by the heat flux, and we gave that sum's delta function a Gaussian's standard deviation of 1 meV, which is four spacings of the lower half of the modes. The modes have Bose–Einstein statistics, and the structure is frozen at every temperature. Anharmonicity, the long free paths of sound waves, any electrons' heat and a film's interfaces are left out.", "known_error": "It usually reads low, and it failed its check on films. For about 55 bulk oxide glasses at room temperature, it gave a median 0.8 of the measured value, and 0.65 to 1.1 for eight in ten. About a quarter of those were measured as diffusivities, which we multiplied by our own heat capacities. For 19 oxide and nitride films the median was 0.8 too, but that range was 0.5 to 1.6, and it predicted the changes between one laboratory's films no better than assuming none. In–Zn and In–Ga–Zn oxides read 0.45 to 0.75, and no oxide of Hf or Zr could be checked. Other temperatures are nearly unchecked, and the cold values can be much lower still, as Si₃N₄'s was at 100 K.", "at_300_k_w_per_m_k": 0.758, "along_x_y_and_z_at_300_k_w_per_m_k": [0.735, 0.74, 0.798], "by_temperature_w_per_m_k": {"100 K": 0.429, "150 K": 0.561, "200 K": 0.652, "250 K": 0.715, "300 K": 0.758, "400 K": 0.809, "500 K": 0.837, "600 K": 0.853}}, "dielectric_response": {"method": "Perturbation theory in r²SCAN+rVV10 by our DFT code, on a shifted 2×2×2 mesh, with the ions' part from the harmonic modes at Γ. One soft mode can dominate that part in a cell.", "known_error": "These weren't themselves checked against measurements. In 356 oxide cells both constants were a median 2% above those of a method in VASP, whose static constant erred by about 25% against measured oxides. That one was 1.6 to 1.8 times too high for five of nine films with much La or Zr, and only 0.4 to 0.6 of the four highest measured constants, those of Nb₂O₅, SrTa₂O₆, LaLuO₃ and a bismuth borate.", "electronic_dielectric_constant": 4.34, "static_dielectric_constant": 15.7, "mean_born_charges_e": {"Ga": 2.95, "In": 3.24, "O": -2.1, "Zn": 2.04}}, "run_times": ["r²SCAN+rVV10 relaxation, perturbation theory with a field and Allen–Feldman sums in our DFT code (103 atoms): 705 s on 16 vCPUs (AMD EPYC)."]}